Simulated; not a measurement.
{"formula": "CaNi(AsO4)(OH)", "space_group": "P2_12_12_1", "property": "piezoelectric response", "method": {"name": "r²SCAN+U (U = 2.4 eV on Ni), from the Berry phases and stresses of strained cells, the Born charges and the vibrations at Γ, at 0 K, with those charges from Berry phases, and with the electronic permittivity in HSE06, in its magnetic order", "program": "dft", "known_error": "In our tests of r²SCAN on three crystals like wurtzite, d₃₃ was 2 to 20% from the measured one, and a soft crystal's coefficients, or those whose electrons' and atoms' parts largely cancel, can be much further off; none of those tests was on a magnet."}, "notes": ["Perturbation theory here doesn't take r²SCAN with spin, so the electronic permittivity, on which k² and g rest in part, is HSE06's. In our tests HSE06's electronic permittivity was 5% below the measured one in MnO, and 7 to 25% below PBEsol+U's in four oxides. The H nuclei's zero-point motion is left out, and can change the response greatly where a hydrogen bond is short or a group of atoms turns easily.", "The coefficients are the independent ones of one domain, in Voigt's notation, with x along a and y in the plane of a and b. e is for a held strain, and d for a free crystal. Both change sign in the inverted crystal.", "The remaining notes are on the crystal's structure and ground state.", "In our tests on oxides of divalent Mn or Ni, the gap in r²SCAN with a U was mostly too narrow, by up to 1.8 eV.", "r²SCAN+U can choose the wrong magnetic order, or give one to a crystal that really has none."], "caution": "Some of these results are doubtful; see the notes after them.", "values": {"largest_longitudinal_e_C_per_m2": 0.03, "largest_longitudinal_d_pC_per_N": 0.3, "largest_shear_d_pC_per_N": 1.3, "size_of_hydrostatic_d_pC_per_N": 0.0, "largest_longitudinal_g_mV_m_per_N": 3.8, "largest_thickness_coupling_k2_percent": 0.0, "largest_shear_thickness_coupling_k2_percent": 0.1, "largest_clamped_film_e31f_C_per_m2": 0.07, "largest_harvesting_figure_GPa": 0.06, "e_C_per_m2": {"e14": -0.05, "e25": 0.04, "e36": -0.06}, "d_pC_per_N": {"d14": -0.9, "d25": 0.7, "d36": -1.3}, "elastic_constants_GPa": {"C11": 180, "C12": 61.2, "C13": 67.5, "C22": 153, "C23": 62.3, "C33": 218, "C44": 52.5, "C55": 51.4, "C66": 50.0}}, "structure": {"cell": {"a": 5.914, "b": 7.431, "c": 8.917}, "sites": [["Ca", "4a", 0.0252, 0.1307, 0.1705], ["Ni", "4a", 0.2444, 0.2576, 0.504], ["H", "4a", 0.0134, 0.9894, 0.4794], ["As", "4a", 0.0168, 0.6174, 0.6823], ["O", "4a", 0.0029, 0.1025, 0.4246], ["O", "4a", 0.0102, 0.938, 0.937], ["O", "4a", 0.0891, 0.7861, 0.5645], ["O", "4a", 0.2322, 0.1461, 0.726], ["O", "4a", 0.2435, 0.6022, 0.7984]], "relaxed_in": "r²SCAN+U (U = 2.4 eV on Ni)", "starting_structure": "a calculated one from the Materials Project"}, "ground_state": {"method": "r²SCAN+U", "program": "dft", "energy_above_hull_meV_per_atom": 0, "magnetic_order": "antiferromagnetic"}, "notes_on_the_results": {"notes": ["The longitudinal e is largest in size along (x, y, z) = (0.58, 0.58, 0.58), at −0.03 C/m². Of that, +0.08 comes from the electrons with the atoms held, and −0.11 from the atoms' shifts, to which the vibration at 758 cm⁻¹ (85% O and 14% As, by kinetic energy) gives −0.07.", "A plate's most nearly longitudinal thickness vibration has a coupling k² of under 0.1%, however the plate is cut. A shear thickness vibration's k² is up to 0.1%, with the normal along (x, y, z) = (0.71, 0.00, 0.71). Its motion is along (x, y, z) = (0.00, 1.00, 0.00), with an e of 0.06 C/m² in size and a stiffness at zero field of 51.2 GPa. The static permittivity along that normal is 8.7.", "In a film that its substrate holds in the plane, the transverse coefficient e₃₁,f, which is the charge on its faces for a stretch in the plane, is up to 0.07 C/m² in size, with the film's normal along (x, y, z) = (0.28, 0.48, 0.83). With that normal, e₃₁,f is +0.07 C/m² for a stretch along (x, y, z) = (−0.67, 0.72, −0.20), against −0.04 for one across that. Of the +0.07, −0.05 comes from the electrons with the atoms held, and +0.12 from the atoms' shifts, to which the vibration at 252 cm⁻¹ (43% Ni, 35% O and 15% As, by kinetic energy) gives +0.08. The harvesting figure e₃₁,f²/ε is up to 0.06 GPa, with the normal along (x, y, z) = (0.27, 0.47, 0.84), where the film's relative permittivity is 8.6.", "In size, the largest longitudinal d is 0.3 pC/N, along (x, y, z) = (0.58, 0.58, 0.58). The largest voltage coefficient g of a plate with electrodes on its faces, which is d over the free crystal's permittivity, both along its normal, is 3.8 mV m/N, along (x, y, z) = (0.58, 0.58, 0.58). The largest shear coefficient of any cut is 1.3 pC/N in size, with the field along c, and the shear in the plane normal to the field. The crystal isn't polar, so an equal pressure on all sides gives no polarisation.", "No total e here reaches 0.1 C/m², and two programs' values can differ by 0.02 C/m², so e and the figures that follow from it are rough.", "For comparison, the crystal was relaxed again and calculated wholly in PBEsol, with a U of 6.2 eV on Ni. Its volume there is 0.6% smaller. Its gap on the k-mesh is then 2.65 eV. That gives a largest longitudinal e of 0.02 C/m² and d of 0.2 pC/N. That relaxation, and any run in PBEsol with phonons or Berry phases, count in this record's times, but not in its values."]}, "run_times": {"this_property": ["r²SCAN+U finite-difference Γ-point phonons with their ground state (36 atoms, 24 k-points, spin-polarised): 29 min on 16 vCPUs (AMD EPYC).", "r²SCAN+U single point with Berry-phase polarisation, 62 runs (36 atoms, spin-polarised): from 22 s (36 k-points) to 67 s (60 k-points) on 16 vCPUs (AMD EPYC), summing to 34 min.", "HSE06 single point (36 atoms, 8 k-points, spin-polarised): 61 s on 16 vCPUs (AMD EPYC).", "HSE06 DFPT permittivity and Born charges with their ground state (36 atoms, 8 k-points, further k-points of its own for the field's response, spin-polarised): 7.0 min on 32 vCPUs (AMD EPYC).", "PBEsol+U single point (36 atoms, 24 k-points, spin-polarised): 40 s on 4 vCPUs (AMD EPYC).", "PBEsol+U single point (36 atoms, 120 k-points, spin-polarised): 50 s on 16 vCPUs (AMD EPYC).", "PBEsol+U relaxation (36 atoms, 24 k-points, spin-polarised, 6 steps): 26 s on 16 vCPUs (AMD EPYC).", "PBEsol+U single point with band energies, 2 runs (36 atoms, 120 k-points, spin-polarised): 63 s (bands at 36 k-points) and 92 s (bands at 67 k-points) on 16 vCPUs (AMD EPYC).", "PBEsol+U DFPT Γ-point phonons, permittivity and Born charges with their ground state (36 atoms, 54 k-points, further k-points of its own for the field's response, spin-polarised): 15 min on 16 vCPUs (AMD EPYC).", "PBEsol+U single point with Berry-phase polarisation, 7 runs (36 atoms, 60 k-points, spin-polarised): 23 to 43 s each on 16 vCPUs (AMD EPYC), summing to 3.9 min.", "Together these used 27 vCPU-hours."]}}